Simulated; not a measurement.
{"material": "amorphous Zn₇₇Ge₁₃W₁₀ oxide", "nominal_atomic_percent": {"Ge": 5.58, "O": 57.08, "W": 4.29, "Zn": 33.05}, "how_its_cells_were_made": "The learned potential PET-MAD-S 1.6 cooled 6 melts of about 101 atoms (starting temperature 2200 to 2700 K) at 47 to 59 K/ps, with its pressure corrected to DFT's, to 45% of their starting temperature, and then to 300 K in a few ps. VASP, in r²SCAN+rVV10 without spin, then relaxed each glass's atoms and volume at 0 K. Springs kept the hot anions from pairing. So fast a quench leaves more disorder than a real glass has, and the composition may really crystallise or unmix.", "cell": "Number 2 of 6. One cell's values scatter about the glass's.", "atoms_in_the_cell": {"Ge": 5, "O": 58, "W": 5, "Zn": 33}, "structure": {"method": "A learned potential's quench, last relaxed in r²SCAN+rVV10 by our DFT code.", "cubic_cell_side_angstrom": 10.787, "positions_angstrom": {"Ge": [[1.26, 1.05, 3.19], [9.55, 7.2, 9.62], [7.35, 1.05, 7.01], [1.95, 6.35, 4.21], [4.51, 5.49, 5.76]], "O": [[8.54, 6.61, 0.16], [5.01, 1.32, 4.4], [6.02, 5.04, 1.5], [2.64, 5.03, 8.71], [2.43, 2.73, 5.06], [7.29, 9.61, 0.22], [2.14, 8.61, 0.88], [8.5, 8.03, 8.46], [0.84, 5.25, 0.67], [3.0, 1.41, 2.84], [3.58, 9.83, 6.7], [7.83, 1.65, 5.41], [7.75, 7.22, 3.02], [0.37, 10.76, 2.08], [2.99, 6.74, 2.8], [1.55, 10.75, 4.6], [10.66, 1.79, 4.18], [2.73, 7.82, 8.8], [0.8, 2.42, 1.86], [7.7, 4.64, 4.66], [3.68, 6.22, 0.08], [9.01, 9.33, 1.97], [0.03, 7.34, 2.49], [10.16, 4.17, 6.07], [9.35, 6.82, 5.47], [8.44, 10.58, 7.62], [10.48, 5.98, 8.8], [1.37, 7.81, 4.94], [9.49, 0.7, 10.24], [8.35, 1.32, 2.5], [8.23, 2.52, 7.83], [7.65, 5.24, 7.56], [9.14, 4.45, 2.44], [6.01, 10.59, 6.45], [4.85, 5.95, 7.41], [9.58, 9.68, 5.0], [0.31, 1.39, 7.15], [0.54, 2.76, 9.57], [5.88, 1.77, 7.8], [10.53, 8.59, 10.17], [3.5, 4.08, 2.84], [4.53, 10.24, 1.17], [4.15, 9.15, 3.92], [4.9, 3.8, 5.31], [6.69, 9.83, 3.33], [0.89, 5.04, 3.73], [5.75, 7.82, 1.39], [5.83, 4.4, 9.94], [2.81, 5.63, 5.58], [5.83, 2.81, 2.48], [1.83, 0.28, 9.99], [5.58, 7.34, 9.41], [5.34, 6.36, 4.49], [4.01, 2.5, 0.26], [6.83, 7.99, 6.14], [3.33, 1.66, 7.56], [6.79, 2.06, 0.06], [4.62, 10.44, 9.23]], "W": [[7.31, 8.69, 2.11], [5.59, 3.22, 0.61], [4.51, 0.32, 7.57], [3.89, 2.79, 4.09], [3.73, 6.39, 9.09]], "Zn": [[10.78, 0.16, 5.79], [4.49, 0.05, 3.0], [3.48, 0.59, 0.11], [9.55, 5.72, 7.11], [9.78, 5.12, 4.33], [6.77, 3.71, 8.39], [8.02, 0.67, 0.71], [1.89, 6.74, 1.08], [9.81, 1.9, 8.66], [5.47, 9.12, 10.46], [2.61, 9.27, 5.09], [10.31, 8.01, 4.24], [9.88, 5.95, 1.52], [6.74, 6.94, 7.82], [0.9, 4.62, 9.61], [0.42, 1.26, 0.29], [8.76, 9.84, 9.45], [8.3, 3.51, 6.07], [6.88, 1.49, 3.76], [1.6, 4.13, 2.09], [4.73, 5.89, 2.66], [9.42, 10.74, 3.37], [7.24, 4.4, 2.88], [3.73, 8.57, 2.03], [9.77, 2.7, 2.63], [1.71, 1.63, 8.51], [7.38, 6.53, 4.97], [1.7, 9.14, 9.84], [5.61, 9.06, 5.15], [8.49, 8.93, 6.48], [6.52, 6.3, 0.04], [0.19, 8.94, 1.43], [0.63, 2.83, 5.8]]}}, "density": {"method": "The volume that VASP's r²SCAN+rVV10 gave after the learned potential's quench.", "known_error": "It was 4% from the measured density (root mean square) in 45 oxide glasses and dense films.", "g_per_cm3": 5.78}, "thermal_conductivity": {"method": "Calculated by the harmonic theory of Allen and Feldman, in r²SCAN+rVV10 without spin, by our plane-wave PAW DFT code. That relaxed the cell's atoms again at its volume, to 0.003 eV/Å, and found its force constants by perturbation theory, at 500 eV and Γ. They were interpolated to 4×4×4 wavevectors, with the long-ranged forces of the Born charges. A mode's diffusivity sums its couplings to the others by the heat flux, and we gave that sum's delta function a Gaussian's standard deviation of 0.97 meV, which is four spacings of the lower half of the modes. The modes have Bose–Einstein statistics, and the structure is frozen at every temperature. Anharmonicity, the long free paths of sound waves, any electrons' heat and a film's interfaces are left out.", "known_error": "It usually reads low, and it failed its check on films. For about 55 bulk oxide glasses at room temperature, it gave a median 0.8 of the measured value, and 0.65 to 1.1 for eight in ten. About a quarter of those were measured as diffusivities, which we multiplied by our own heat capacities. For 19 oxide and nitride films the median was 0.8 too, but that range was 0.5 to 1.6, and it predicted the changes between one laboratory's films no better than assuming none. In–Zn and In–Ga–Zn oxides read 0.45 to 0.75, and no oxide of Hf or Zr could be checked. Other temperatures are nearly unchecked, and the cold values can be much lower still, as Si₃N₄'s was at 100 K.", "at_300_k_w_per_m_k": 0.666, "along_x_y_and_z_at_300_k_w_per_m_k": [0.671, 0.691, 0.635], "by_temperature_w_per_m_k": {"100 K": 0.396, "150 K": 0.508, "200 K": 0.581, "250 K": 0.631, "300 K": 0.666, "400 K": 0.708, "500 K": 0.731, "600 K": 0.745}}, "dielectric_response": {"method": "Perturbation theory in r²SCAN+rVV10 by our DFT code, on a shifted 2×2×2 mesh, with the ions' part from the harmonic modes at Γ. One soft mode can dominate that part in a cell.", "known_error": "These weren't themselves checked against measurements. In 356 oxide cells both constants were a median 2% above those of a method in VASP, whose static constant erred by about 25% against measured oxides. That one was 1.6 to 1.8 times too high for five of nine films with much La or Zr, and only 0.4 to 0.6 of the four highest measured constants, those of Nb₂O₅, SrTa₂O₆, LaLuO₃ and a bismuth borate.", "electronic_dielectric_constant": 3.91, "static_dielectric_constant": 14.2, "mean_born_charges_e": {"Ge": 3.4, "O": -1.96, "W": 5.01, "Zn": 2.17}}, "run_times": ["r²SCAN+rVV10 relaxation, perturbation theory with a field and Allen–Feldman sums in our DFT code (101 atoms): 657 s on 16 vCPUs (AMD EPYC)."]}